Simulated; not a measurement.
{"material": "amorphous Si oxynitride with 48% N", "nominal_atomic_percent": {"N": 29.63, "O": 32.1, "Si": 38.27}, "how_its_cells_were_made": "The learned potential PET-MAD-S 1.6 cooled 6 melts of about 102 atoms (starting temperature 4000 to 4300 K) at 88 to 95 K/ps, with its pressure corrected to DFT's, to 45% of their starting temperature, and then to 300 K in a few ps. VASP, in r²SCAN+rVV10 without spin, then relaxed each glass's atoms and volume at 0 K. Springs kept the hot anions from pairing. So fast a quench leaves more disorder than a real glass has, and the composition may really crystallise or unmix.", "cell": "Number 3 of 6. One cell's values scatter about the glass's.", "atoms_in_the_cell": {"N": 30, "O": 31, "Si": 38}, "structure": {"method": "A learned potential's quench, last relaxed in r²SCAN+rVV10 by our DFT code.", "cubic_cell_side_angstrom": 10.663, "positions_angstrom": {"N": [[5.31, 7.79, 0.62], [5.68, 6.3, 7.76], [5.95, 4.55, 1.0], [9.6, 9.03, 9.37], [3.32, 3.61, 2.12], [7.88, 8.76, 4.61], [5.52, 3.89, 3.87], [6.93, 6.22, 10.26], [3.37, 6.33, 6.92], [1.5, 5.37, 0.72], [3.84, 5.76, 9.75], [9.33, 3.9, 0.67], [9.96, 3.37, 8.4], [7.82, 5.92, 4.35], [1.83, 2.7, 7.1], [7.88, 3.83, 2.6], [4.02, 9.52, 9.35], [2.12, 5.92, 3.5], [7.63, 9.05, 1.0], [1.74, 1.09, 2.05], [10.22, 4.85, 3.35], [1.49, 5.22, 8.46], [5.78, 0.06, 10.64], [10.36, 8.53, 0.95], [4.05, 0.99, 8.11], [10.17, 10.26, 3.07], [3.27, 1.41, 0.2], [9.96, 2.02, 2.84], [3.7, 2.25, 5.55], [8.38, 6.28, 1.65]], "O": [[5.4, 9.81, 2.43], [6.14, 1.46, 5.04], [9.28, 0.38, 0.68], [4.39, 1.52, 3.01], [2.14, 9.91, 7.12], [7.58, 1.99, 7.25], [1.32, 10.17, 10.25], [1.48, 3.45, 4.39], [0.83, 5.4, 5.9], [1.6, 8.6, 2.69], [7.49, 4.45, 8.27], [4.55, 8.91, 6.82], [8.29, 2.22, 9.68], [7.44, 0.76, 2.36], [3.88, 7.98, 3.33], [0.53, 2.04, 10.37], [8.66, 0.67, 5.24], [4.14, 5.83, 1.83], [6.79, 8.75, 9.03], [2.04, 8.14, 5.17], [1.62, 7.56, 9.77], [10.43, 9.48, 5.78], [5.58, 7.17, 5.22], [0.84, 7.62, 7.28], [1.29, 1.0, 4.76], [7.95, 3.32, 5.17], [10.07, 7.48, 3.48], [8.24, 9.61, 7.12], [8.33, 7.01, 7.97], [4.31, 3.77, 7.89], [6.35, 7.42, 2.79]], "Si": [[0.58, 0.94, 3.29], [3.24, 1.92, 1.9], [2.54, 5.17, 1.94], [2.07, 5.96, 9.98], [2.37, 7.6, 3.69], [8.25, 3.03, 8.26], [7.6, 1.81, 5.64], [3.66, 9.94, 7.73], [9.77, 2.82, 10.12], [7.17, 6.03, 8.55], [1.67, 6.25, 7.06], [0.54, 8.7, 10.15], [5.03, 8.26, 2.31], [4.93, 2.29, 4.36], [3.62, 2.43, 7.28], [7.24, 4.3, 4.08], [6.56, 10.4, 1.45], [2.0, 2.32, 5.4], [9.54, 3.59, 2.4], [9.13, 6.18, 3.2], [10.66, 8.7, 2.58], [8.3, 8.61, 8.34], [9.1, 9.46, 0.29], [7.73, 4.72, 1.09], [6.99, 7.42, 4.44], [9.06, 0.69, 2.29], [5.53, 9.08, 9.99], [0.96, 4.98, 4.31], [1.14, 8.89, 6.3], [4.31, 0.55, 9.83], [0.82, 3.77, 7.92], [7.23, 7.36, 1.04], [1.57, 0.93, 0.32], [4.82, 7.3, 6.62], [8.78, 9.71, 5.58], [4.89, 4.31, 2.32], [4.25, 5.4, 8.12], [5.16, 5.95, 0.21]]}}, "density": {"method": "The volume that VASP's r²SCAN+rVV10 gave after the learned potential's quench.", "known_error": "It was 4% from the measured density (root mean square) in 45 oxide glasses and dense films.", "g_per_cm3": 2.72}, "thermal_conductivity": {"method": "Calculated by the harmonic theory of Allen and Feldman, in r²SCAN+rVV10 without spin, by our plane-wave PAW DFT code. That relaxed the cell's atoms again at its volume, to 0.003 eV/Å, and found its force constants by perturbation theory, at 500 eV and Γ. They were interpolated to 4×4×4 wavevectors, with the long-ranged forces of the Born charges. A mode's diffusivity sums its couplings to the others by the heat flux, and we gave that sum's delta function a Gaussian's standard deviation of 1.7 meV, which is four spacings of the lower half of the modes. The modes have Bose–Einstein statistics, and the structure is frozen at every temperature. Anharmonicity, the long free paths of sound waves, any electrons' heat and a film's interfaces are left out.", "known_error": "It usually reads low, and it failed its check on films. For about 55 bulk oxide glasses at room temperature, it gave a median 0.8 of the measured value, and 0.65 to 1.1 for eight in ten. About a quarter of those were measured as diffusivities, which we multiplied by our own heat capacities. For 19 oxide and nitride films the median was 0.8 too, but that range was 0.5 to 1.6, and it predicted the changes between one laboratory's films no better than assuming none. In–Zn and In–Ga–Zn oxides read 0.45 to 0.75, and no oxide of Hf or Zr could be checked. Other temperatures are nearly unchecked, and the cold values can be much lower still, as Si₃N₄'s was at 100 K.", "cautions": ["Some of these results are doubtful; see the notes after them."], "at_300_k_w_per_m_k": 1.14, "along_x_y_and_z_at_300_k_w_per_m_k": [1.23, 1.1, 1.08], "by_temperature_w_per_m_k": {"100 K": 0.459, "150 K": 0.708, "200 K": 0.893, "250 K": 1.03, "300 K": 1.14, "400 K": 1.28, "500 K": 1.37, "600 K": 1.43}, "notes_on_the_results": {"cautions": ["In this cell, halving or doubling the Gaussian changes the value at 100 K by 11%."]}}, "dielectric_response": {"method": "Perturbation theory in r²SCAN+rVV10 by our DFT code, on a shifted 2×2×2 mesh, with the ions' part from the harmonic modes at Γ. One soft mode can dominate that part in a cell.", "known_error": "These weren't themselves checked against measurements. In 356 oxide cells both constants were a median 2% above those of a method in VASP, whose static constant erred by about 25% against measured oxides. That one was 1.6 to 1.8 times too high for five of nine films with much La or Zr, and only 0.4 to 0.6 of the four highest measured constants, those of Nb₂O₅, SrTa₂O₆, LaLuO₃ and a bismuth borate.", "electronic_dielectric_constant": 3.07, "static_dielectric_constant": 6.31, "mean_born_charges_e": {"N": -2.17, "O": -1.86, "Si": 3.23}}, "run_times": ["r²SCAN+rVV10 relaxation, perturbation theory with a field and Allen–Feldman sums in our DFT code (99 atoms): 383 s on 16 vCPUs (AMD EPYC)."]}